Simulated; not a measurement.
{"guest": "P", "face": "TaSi₂(10-12)", "about": "P on the face and between the atoms under it. That bears on whether it gathers at the face of a growing film of TaSi2, or is buried in it. The face was cut from the crystal with a = 4.80, c = 6.59 Å, with Si outermost.", "coverage": "1 P atom in the cell, or 1.0 on each nm²", "method": "Plane-wave PAW DFT in VASP 6.6.1, with its usual datasets at 450 eV. rev-vdW-DF2 made the structures, from the proposals of the learned potential PET-MAD. RPBE, BEEF-vdW and r²SCAN+rVV10 are single points on those, with all lengths scaled to each one's own lattice. The face is an ideal one, in a small cell with no other defect, and energies are electronic unless they say otherwise. The slab is Ta24Si52, 10.2 Å thick with its lowest 24 atoms held, in a cell of 1.02 nm² by 23.9 Å. Its k-mesh is 2×2 shifted for structures and 4×3 shifted for energies, which are extrapolated from a Gaussian smearing of 0.2 eV, and have a dipole correction. The slab's runs have no spin, and each state was tested for a magnet from one start in rev-vdW-DF2. As the clean slab relaxed, an atom moved by 0.37 Å from the ideal cut. Against rev-vdW-DF2's, lengths are +0.6% in RPBE, +0.0% in BEEF-vdW, -0.5% in r²SCAN+rVV10. A depth is measured from the surface that a ball of radius 4 Å traces as it rolls over the film's nuclei. An atom is on the face where that is negative, shallow down to 2.15 Å, and deep from there to 4.3 Å.", "search": "PET-MAD relaxed 224 starts of the atom, on the face and under it, and found 19 minima that leave the other atoms on their sites. DFT relaxed the lowest few of each zone, and also started in up to three shallow holes where PET-MAD has no minimum. A zone's state is the lowest that ended there. Any structure in which whole planes of the film had slid was set aside, even if lower, since these values are for the unfaulted film. PET-MAD then tried 96 bands between near minima, and 48 pushes of the atom. A top is the highest saddle that DFT converged on the lowest route that was found between two states, and was followed down on both sides. A route may begin at any site on the face whose depth is less than −0.8 Å, since moves along the face are taken to be easier. A lower state or route may exist, and a hop this near the face needn't have the bulk's barrier. Last, as a test, each buried state with a film atom over 0.6 Å off its clean site was shaken at random, by about 0.08 Å an atom, and relaxed again. One such shake can miss an unstable state.", "known_errors": ["Our check against measurements, mostly quoted ones, had only lone atoms in pure metals, with no halogen and only two on a lattice site. It added the interstitials' zero-point energies. For the deepest H's energy against the enthalpy of solution in the bulk, in 14 cases (H), rev-vdW-DF2 was off by a mean 0.11 eV (24% of their mean size), and by 21% in the changes between them, which met our mark. The first figure is 42% in RPBE, 52% in BEEF-vdW and 23% in r²SCAN+rVV10. For the face's state against the deepest, beside the enthalpy of segregation, in 15 cases (C, S, Si and H), rev-vdW-DF2 was off by a mean 0.29 eV (23% of their mean size), and by 56% in the changes between them, which missed our mark. The first figure is 25% in RPBE, 25% in BEEF-vdW and 30% in r²SCAN+rVV10. Those on a lattice site were off by 0.70 eV (50%) and 0.75 eV (79%), against measurements that we had marked beforehand as weak.", "For the barriers against measured ones, most of which are of diffusion in the bulk and were set beside the inner hop's, in 15 cases (C, H, N and O), rev-vdW-DF2 was off by a mean 0.24 eV (18% of their mean size), and by 34% in the changes between them, which missed our mark. The first figure is 17% in RPBE, 19% in BEEF-vdW and 19% in r²SCAN+rVV10.", "In random samples, the differences between a case's states and tops moved by a mean 0.01 eV (1% of their mean size) and at most 0.10 eV, in 174 cases, with two more k-points each way in rev-vdW-DF2. Lone atoms' formation energies then moved by a mean 0.01 eV (1% of their mean size) and at most 0.14 eV, in 171 cases. The Bader charges' grid wasn't tested.", "Our DFT code, a second code with its own datasets, differed on the energies between states and tops by a mean 0.02 eV (1% of their mean size) and at most 0.14 eV, in 122 cases, and in r²SCAN+rVV10 by a mean 0.02 eV (1% of their mean size) and at most 0.15 eV, in 122 cases. It didn't repeat the formation energies.", "On lattice sites, a larger slab moved those differences in rev-vdW-DF2 by a mean 0.11 eV (13% of their mean size) and at most 0.53 eV, in 18 cases, and the formation energies by a mean 0.09 eV (5% of their mean size) and at most 0.59 eV, in 20 cases.", "Between the atoms, a larger slab moved those differences in rev-vdW-DF2 by a mean 0.08 eV (4% of their mean size) and at most 0.37 eV, in 9 cases, and the formation energies by a mean 0.05 eV (4% of their mean size) and at most 0.20 eV, in 9 cases.", "With three times the starts, on the same potential, 1 of 119 states and 1 of 15 tops were new or over 0.05 eV lower."], "states": {"on the face": {"formation_energy_eV": {"from": "PH3 less 3/2 H2, in the gas", "rev-vdW-DF2": -1.47, "RPBE": -1.09, "BEEF-vdW": -1.37, "r²SCAN+rVV10": -1.4, "range": "0.38 eV, 29% of their mean size", "signs": "agree"}, "in_rev-vdW-DF2": {"depth_Å": -1.63, "height_over_the_clean_face's_outermost_atoms_Å": 0.75, "nearest_neighbours_Å": {"Si": [2.24, 2.36, 2.53], "Ta": [2.65]}, "bader_charge_e": -1.01, "largest_move_of_a_film_atom_Å": 0.58, "strain_energy_of_the_film_without_its_guests_on_the_structures_mesh_eV": 0.49, "wavenumbers_cm-1": "199 251 317", "it_and_its_neighbours_Å": "P 0.00 0.00 0.75; Si 1.54 -0.85 -0.64; Si -1.38 -1.79 0.08; Si 0.08 2.30 -0.29; Ta -1.13 0.31 -1.63"}}, "shallow": {"formation_energy_eV": {"from": "PH3 less 3/2 H2, in the gas", "rev-vdW-DF2": 2.47, "RPBE": 2.93, "BEEF-vdW": 2.78, "r²SCAN+rVV10": 2.88, "range": "0.46 eV, 17% of their mean size", "signs": "agree"}, "energy_over_that_on_the_face_eV": {"rev-vdW-DF2": 3.94, "RPBE": 4.01, "BEEF-vdW": 4.15, "r²SCAN+rVV10": 4.28, "range": "0.34 eV, 8% of their mean size", "signs": "agree"}, "in_rev-vdW-DF2": {"depth_Å": 1.37, "height_over_the_clean_face's_outermost_atoms_Å": -2.25, "nearest_neighbours_Å": {"Si": [2.25, 2.3, 2.36], "Ta": [2.32, 2.67, 2.68]}, "bader_charge_e": -1.36, "largest_move_of_a_film_atom_Å": 1.36, "strain_energy_of_the_film_without_its_guests_on_the_structures_mesh_eV": 4.45, "wavenumbers_cm-1": "239 320 470", "it_and_its_neighbours_Å": "P 0.00 0.00 -2.25; Si -2.09 0.79 -2.54; Si 0.81 -0.79 -4.26; Ta 1.04 -0.67 -0.29; Si 0.73 1.91 -3.43; Ta -0.49 2.42 -1.25; Ta -1.71 -1.79 -3.27"}}, "deep": {"formation_energy_eV": {"from": "PH3 less 3/2 H2, in the gas", "rev-vdW-DF2": 3.59, "RPBE": 4.02, "BEEF-vdW": 3.8, "r²SCAN+rVV10": 3.99, "range": "0.43 eV, 11% of their mean size", "signs": "agree"}, "energy_over_that_on_the_face_eV": {"rev-vdW-DF2": 5.06, "RPBE": 5.11, "BEEF-vdW": 5.18, "r²SCAN+rVV10": 5.39, "range": "0.33 eV, 6% of their mean size", "signs": "agree"}, "in_rev-vdW-DF2": {"depth_Å": 3.09, "height_over_the_clean_face's_outermost_atoms_Å": -3.88, "nearest_neighbours_Å": {"Si": [2.18, 2.2, 2.41], "Ta": [2.26, 2.57, 2.65]}, "bader_charge_e": -1.47, "largest_move_of_a_film_atom_Å": 0.93, "strain_energy_of_the_film_without_its_guests_on_the_structures_mesh_eV": 4.0, "wavenumbers_cm-1": "243 353 533", "it_and_its_neighbours_Å": "P 0.00 0.00 -3.88; Si 2.11 0.26 -4.33; Si -0.71 1.43 -5.39; Ta -1.23 -1.45 -2.64; Si -0.99 1.46 -2.23; Ta 0.49 -0.74 -6.28; Ta 1.49 0.31 -1.71"}}}, "barriers": {"rates": "By transition-state theory for one atom, at kT/h over the highest in free energy of the top and the two states, with no tunnelling or count of equivalent paths. Only that atom vibrates, harmonically and as in rev-vdW-DF2, with modes under 50 cm⁻¹ raised to that. At a top it has the two modes across its own motion.", "°C": [200, 300, 400], "from the face to the shallow state": {"route": "PET-MAD's route has 2 saddles, of which DFT tried the highest 1. DFT tried the tops of 3 routes.", "inward": {"barrier_eV": {"rev-vdW-DF2": 4.28, "RPBE": 4.36, "BEEF-vdW": 4.44, "r²SCAN+rVV10": 4.63, "range": "0.35 eV, 8% of their mean size"}, "rev-vdW-DF2_zero_point_change_to_the_top_eV": 0.0, "rev-vdW-DF2_prefactor_at_300_°C_per_s": "3.6e+12", "log10_rate_constant_per_s": {"rev-vdW-DF2": [-33.0, -25.0, -19.4], "RPBE": [-33.8, -25.7, -20.0], "BEEF-vdW": [-34.7, -26.4, -20.6], "r²SCAN+rVV10": [-36.8, -28.2, -22.1], "range": [3.8, 3.2, 2.7]}}, "outward": {"barrier_eV": {"rev-vdW-DF2": 0.34, "RPBE": 0.34, "BEEF-vdW": 0.29, "r²SCAN+rVV10": 0.36, "range": "0.07 eV, 21% of their mean size"}, "rev-vdW-DF2_zero_point_change_to_the_top_eV": -0.02, "rev-vdW-DF2_prefactor_at_300_°C_per_s": "6.3e+12", "log10_rate_constant_per_s": {"rev-vdW-DF2": [9.4, 10.0, 10.5], "RPBE": [9.3, 9.9, 10.4], "BEEF-vdW": [9.9, 10.4, 10.8], "r²SCAN+rVV10": [9.2, 9.8, 10.3], "range": [0.7, 0.6, 0.5]}}, "top_in_rev-vdW-DF2": {"depth_Å": 1.06, "height_over_the_clean_face's_outermost_atoms_Å": -2.04, "nearest_neighbours_Å": {"Si": [2.26, 2.42, 2.44], "Ta": [2.35, 2.66, 2.7]}, "bader_charge_e": -1.22, "largest_move_of_a_film_atom_Å": 1.6, "strain_energy_of_the_film_without_its_guests_on_the_structures_mesh_eV": 4.91, "wavenumbers_cm-1": "266 450", "it_and_its_neighbours_Å": "P 0.00 0.00 -2.04; Si -2.04 0.85 -2.50; Ta 1.56 -0.06 -0.29; Si 0.85 -0.76 -4.18; Si 0.74 1.89 -3.39; Ta -1.62 -1.73 -3.25; Ta -0.48 2.53 -1.22"}, "minima_on_its_two_sides_in_rev-vdW-DF2": {"outer": {"is": "on the face", "depth_Å": -0.4, "eV_against_the_top_on_the_structures_mesh": -0.75}, "inner": {"is": "shallow", "depth_Å": 1.37, "eV_against_the_top_on_the_structures_mesh": -0.35}}}, "from the shallow state to the deep state": {"route": "PET-MAD's route has 6 saddles, of which DFT tried the highest 1. DFT tried the tops of 2 routes.", "inward": {"no_single_barrier_or_rate": "In rev-vdW-DF2 on the structures' mesh, the route passes a minimum 3.56 eV under this state, at a depth of -1.8 Å, from which it has to climb 4.82 eV. That minimum would hold the atom, and the top's height wouldn't give the time that this way takes.", "top_over_this_state_eV": {"rev-vdW-DF2": 1.29, "RPBE": 1.28, "BEEF-vdW": 1.25, "r²SCAN+rVV10": 1.33, "range": "0.08 eV, 6% of their mean size"}}, "outward": {"no_single_barrier_or_rate": "In rev-vdW-DF2 on the structures' mesh, the route passes a minimum 4.69 eV under this state, at a depth of -1.8 Å, from which it has to climb 3.91 eV. That minimum would hold the atom, and the top's height wouldn't give the time that this way takes.", "top_over_this_state_eV": {"rev-vdW-DF2": 0.17, "RPBE": 0.18, "BEEF-vdW": 0.22, "r²SCAN+rVV10": 0.23, "range": "0.06 eV, 30% of their mean size"}}, "top_in_rev-vdW-DF2": {"depth_Å": 2.88, "height_over_the_clean_face's_outermost_atoms_Å": -3.81, "nearest_neighbours_Å": {"Si": [2.16, 2.2, 2.53], "Ta": [2.28, 2.63, 2.67]}, "bader_charge_e": -1.38, "largest_move_of_a_film_atom_Å": 0.87, "strain_energy_of_the_film_without_its_guests_on_the_structures_mesh_eV": 4.31, "wavenumbers_cm-1": "363 504", "it_and_its_neighbours_Å": "P 0.00 0.00 -3.81; Si -0.64 1.27 -5.45; Si 2.13 0.05 -4.34; Ta -1.15 -1.62 -2.70; Si -0.92 1.03 -1.70; Ta 1.56 0.12 -1.69; Ta 0.53 -0.93 -6.26"}, "minima_on_its_two_sides_in_rev-vdW-DF2": {"outer": {"is": "with one of the film's atoms moved by over 1.5 Å", "depth_Å": 1.99, "eV_against_the_top_on_the_structures_mesh": -4.03}, "inner": {"is": "deep", "depth_Å": 3.09, "eV_against_the_top_on_the_structures_mesh": -0.13}}}}, "doubts": ["Some of these results are doubtful; see the notes after them."], "notes_on_the_results": {"doubts": ["The shallow state has one of the film's atoms 1.4 Å off its site, so its energy includes that rearrangement.", "The shallow state isn't the lowest that was found. A structure with one of the film's atoms moved by over 1.5 Å lies 2.95 eV lower, in rev-vdW-DF2 on the structures' mesh, and such structures weren't sought for themselves.", "The deep state isn't the lowest that was found. A structure with one of the film's atoms moved by over 1.5 Å lies 4.07 eV lower, in rev-vdW-DF2 on the structures' mesh, and such structures weren't sought for themselves.", "The top before the shallow state is mainly a motion of other atoms than the one that goes in, so its prefactors are rough.", "The top before the deep state isn't on PET-MAD's lowest route, which gave none in DFT, so it may be too high. Its highest saddle lay under one of the two states.", "The top before the deep state is mainly a motion of other atoms than the one that goes in, so its prefactors are rough."]}, "run_times": ["rev-vdW-DF2 single points on a crystal at several volumes in VASP (9 atoms): 716 s on 16 vCPUs (AMD EPYC).", "RPBE single points on a crystal at several volumes in VASP (9 atoms): 119 s on 16 vCPUs (AMD EPYC).", "BEEF-vdW single points on a crystal at several volumes in VASP (9 atoms): 758 s on 16 vCPUs (AMD EPYC).", "r²SCAN+rVV10 single points on a crystal at several volumes in VASP (9 atoms): 454 s on 16 vCPUs (AMD EPYC).", "a search with the learned potential PET-MAD, 6 runs (76 to 77 atoms): 27 to 5,738 s each on 16 vCPUs (AMD EPYC, Intel Xeon).", "rev-vdW-DF2 relaxation of a slab in VASP, with the learned potential PET-MAD choosing the steps, 18 runs (76 to 77 atoms): 309 to 2,685 s each on 16 vCPUs (AMD EPYC, Intel Xeon).", "rev-vdW-DF2 single point on a slab in VASP, with Bader's charges by critic2, 7 runs (76 to 77 atoms): 439 to 676 s each on 16 vCPUs (AMD EPYC, Intel Xeon).", "RPBE, BEEF-vdW and r²SCAN+rVV10 single points on a slab in VASP, 6 runs (76 to 77 atoms): 2,174 to 3,725 s each on 16 vCPUs (AMD EPYC, Intel Xeon).", "rev-vdW-DF2 test for spin in VASP (76 atoms): 762 s on 16 vCPUs (Intel Xeon).", "rev-vdW-DF2 test for spin, force constants of a guest, and single point without it in VASP, 5 runs (77 atoms): 1,035 to 2,848 s each on 16 vCPUs (AMD EPYC, Intel Xeon).", "rev-vdW-DF2 search for a saddle in VASP, with the learned potential PET-MAD choosing the steps, 8 runs (77 atoms): 716 to 1,887 s each on 16 vCPUs (AMD EPYC, Intel Xeon).", "rev-vdW-DF2 relaxations from a saddle's two sides in VASP, with the learned potential PET-MAD choosing the steps, 4 runs (77 atoms): 1,249 to 2,513 s each on 16 vCPUs (AMD EPYC, Intel Xeon).", "rev-vdW-DF2 band between two minima in VASP, with the learned potential PET-MAD choosing the steps, 4 runs (77 atoms): 1,012 to 9,137 s each on 32 vCPUs (AMD EPYC).", "rev-vdW-DF2 relaxation of a molecule, and its single points in four functionals, in VASP, 2 runs (2 to 4 atoms): 132 to 197 s each on 16 vCPUs (AMD EPYC)."]}